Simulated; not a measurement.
{"formula": "RbAgGeF6", "space_group": "P312", "property": "effective masses", "method": {"name": "r²SCAN without spin–orbit coupling or phonons, as the bare bands' conductivity masses, averaged over each edge's carriers at 300 K", "program": "The DFT code and BoltzTraP2 26.3.1", "known_error": "We have no test on bands as narrow as its holes', whose masses depend strongly on the functional, and whose real carriers often hop as small polarons, while in our tests the electrons' masses of 12 semiconductors were 8% off HSE06's."}, "notes": ["A carrier's mass is the harmonic mean over directions.", "The distance to the next band is the least at one k-point, among the states within 0.1 eV of the edge.", "A density-of-states mass gives the effective density of states at 300 K, and can lie under the conductivity mass where a band isn't parabolic.", "Spin–orbit coupling splits a degenerate valence top, and can make the holes' density-of-states mass lighter.", "Values are capped at 50 mₑ. A heavier mass is only rough, and the interpolation's noise can make it far too light.", "The remaining notes are on the crystal's structure and ground state.", "r²SCAN puts Cu's and Ag's filled d levels too high, so such a compound's gap is typically 1 to 2 eV too narrow, and can close."], "values": {"electron_mass_mₑ": 0.65, "electron_masses_by_direction_mₑ": {"in the ab plane": 0.61, "along c": 0.76}, "electron_density_of_states_mass_mₑ": 0.65, "effective_density_of_conduction_states_at_300_K_per_cm3": 1.3e+19, "conduction_bottom_at": "Γ", "distance_to_the_next_conduction_band_eV": 3.67, "hole_mass_mₑ": 48, "hole_masses_by_direction_mₑ": {"in the ab plane": 32, "along c": "over 50"}, "hole_density_of_states_mass_mₑ": 37, "effective_density_of_valence_states_at_300_K_per_cm3": 5.6e+21, "valence_top_at": "A", "distance_to_the_next_valence_band_eV": 0.0}, "structure": {"cell": {"a": 5.867, "c": 5.489}, "sites": [["Rb", "1a", 0, 0, 0], ["Ag", "1d", "1/3", "2/3", 0.5], ["Ge", "1f", "2/3", "1/3", 0.5], ["F", "6l", 0.4164, 0.0792, 0.689]], "relaxed_in": "r²SCAN", "starting_structure": "a calculated one from the Alexandria database"}, "ground_state": {"method": "r²SCAN", "program": "dft", "energy_above_hull_meV_per_atom": 23, "magnetic_order": "none"}, "notes_on_the_results": {"notes": ["The valence band comes within 0.02 eV of its top at Γ too.", "Holes, whose edge lies at A: 32.1 mₑ in the ab plane and 1200 along c, with a harmonic mean of 47.6. Their band comes within 0.02 eV of that edge at Γ, where the gap counts as direct. Their density-of-states mass, with all bands and valleys, is 37.0 mₑ. Two bands meet at the edge, to within 5 meV."]}, "run_times": {"this_property": ["r²SCAN single point with band energies, 4 runs (9 atoms, 80 k-points): from 7 s (bands at 1 k-point) to 16 s (bands at 61 k-points) on 4 vCPUs (AMD EPYC), summing to 49 s.", "r²SCAN single point with band energies, 2 runs (9 atoms, 80 k-points, bands at 320 k-points): 12 to 16 s each on 16 vCPUs (AMD EPYC).", "BoltzTraP2, band interpolation and Boltzmann transport (9 atoms, 3 bands, 110 irreducible k-points): 4 s on 4 vCPUs (Intel Xeon).", "Together these used 11 vCPU-minutes."]}}